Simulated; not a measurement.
{"formula": "YNbO4", "space_group": "I4_1/a", "property": "point defect", "of": {"defect": "N on O's site"}, "method": {"name": "r²SCAN supercell at one k-point, searched from several starting structures in PBEsol, relaxed in VASP, given its energies by single points in our DFT code, corrected for its size, and set against HSE06's band edges", "program": "VASP 6.6.1 for the supercells' structures, with our DFT code for their energies, our DFT code for the band edges and the permittivity, and pydefect 0.10.1 for the correction", "known_error": "Twenty-four acceptors' levels were 0.26 eV from measured ones on average, and mostly too deep; formation energies were 0.5 eV off for Schottky and Frenkel pairs, nearly all in halides, and a like calculation of neutral oxygen vacancies was 0.8 eV off. All those tests but the oxygen vacancies' had VASP's energies for the supercells, and not our DFT code's. The cells weren't relaxed again in our DFT code, which would usually change the energies only slightly. A capture's relaxation and emission peak are more sensitive to that."}, "notes": ["Charges from +3 to −1 were calculated, in a supercell of 60 atoms whose images lie 9.9 Å apart. There, at one mean-value k-point, away from Γ, VASP relaxed 14 defect structures with PBEsol, and then, with r²SCAN, the best at each charge that the defect held. A relaxation stops, often at its first step in the second functional, once it is predicted to gain under 4 meV more in the first or 8 meV in the second, and that gain is counted. One that runs out of steps may have up to 50 meV left. The size correction (after Kumagai and Oba) uses a static permittivity of 14 to 21 by axis.", "The remaining notes are on the crystal's structure and ground state.", "A measured crystal that otherwise matches it is reported with a distortion to a lower symmetry, which the calculated one lacks.", "In a wide-gap oxide of Ti, V, Nb, Ta, Mo or W, the gap in r²SCAN is typically 0 to 15% below the measured edge of absorption, by our tests."], "caution": "Some of these results are doubtful; see the notes after them.", "values": {"host_band_gap_eV": 5.46, "stable_charges": null, "transition_levels": [{"charges": "+3/+2", "above_valence_band_eV": 1.65, "below_conduction_band_eV": 3.81}, {"charges": "+2/+1", "above_valence_band_eV": 1.87, "below_conduction_band_eV": 3.59}, {"charges": "+1/-1", "above_valence_band_eV": null, "below_conduction_band_eV": null}], "formation_energy_with_fermi_level_at_valence_band_top_eV": {"+3": null, "+2": null, "+1": null, "0": 2.71, "-1": 4.6}, "formation_energy_with_fermi_level_in_mid_gap_eV": 1.87, "growth_for_these_energies": {"favours_the_defect": "most", "chemical_potentials_from_elements_at_0_K_eV": {"N": -1.03, "O": -3.77}, "in_equilibrium_with": ["N₂ gas at 1000 K and 1 bar", "solid NbN from the Materials Project", "solid Y₁₁Nb₃O₂₄ (structure by analogy)"]}, "unpaired_electrons": {"+3": null, "+2": null, "+1": null, "-1": 0}, "capture_of_a_carrier": {"charge_before": 0, "captures": "electron", "zero_phonon_line_eV": 3.56, "relaxation_energy_eV": 1.23, "mean_phonon_energy_meV": 58, "huang_rhys_factor": 21.4, "classical_barrier_to_nonradiative_capture_eV": 1.11, "emission_peak_if_radiative_eV": 2.33, "emission_width_at_300_K_eV": 0.7}}, "structure": {"origin_choice": 2, "cell": {"a": 5.198, "c": 10.983}, "sites": [["Y", "4a", 0, 0.25, 0.125], ["Nb", "4b", 0, 0.25, 0.625], ["O", "16f", 0.1774, 0, 0.2853]], "relaxed_in": "r²SCAN", "starting_structure": "a calculated one from the Materials Project"}, "ground_state": {"method": "r²SCAN", "program": "our DFT code", "energy_above_hull_meV_per_atom": 0, "magnetic_order": "none"}, "notes_on_the_results": {"notes": ["Aligned by the mean electrostatic potential, HSE06's valence-band top lies 0.71 eV below r²SCAN's, and its conduction-band bottom 0.44 eV above r²SCAN's, whose gap is 4.31 eV with the supercell's settings. Unless it is said below, a deep level stays put while those edges move, so its depth changes by that edge's shift.", "The formation energies and levels are from single points in our DFT code with r²SCAN, at the same k-point, on the structures that VASP relaxed: the perfect cell's and the defect's at charges of +3, +2, +1, 0 and −1. The elements' energies are our DFT code's too, as the chemical potentials are. The structures, the spins, the orbitals that decide which states count and the relaxation that follows a capture are VASP's. So are r²SCAN's own gap and band edges above, and the energy by which the perfect crystal traps a carrier, which therefore compares only roughly with the energies here.", "A charge between +1 and −1 may be stable too.", "At a charge of −1, it has 2 Nb at 1.88 to 2.33 Å and 2 Y at 2.37 Å, where O had 1 Nb at 1.87 Å and 2 Y at 2.34 to 2.37 Å. At a charge of +1, it has 1 O at 1.47 Å, 1 Nb at 2.01 Å and 2 Y at 2.41 Å, where O had 1 Nb at 1.87 Å and 2 Y at 2.34 to 2.37 Å, and lies 0.3 Å off the site, and one O atom has moved 1.0 Å towards the defect's site. At a charge of +2, with one unpaired electron and 60% of the atoms' spin on one N, it has 1 O at 1.35 Å and 1 Nb at 2.04 Å, where O had 1 Nb at 1.87 Å and 2 Y at 2.34 to 2.37 Å (of which 2 Y are now 2.61 to 2.65 Å away), and lies 0.8 Å off the site, and one O atom has moved 1.0 Å towards the defect's site. At a charge of +3, it has 2 O at 1.43 Å and 1 Y at 2.51 Å, where O had 1 Nb at 1.87 Å and 2 Y at 2.34 to 2.37 Å (of which 1 Y is now 3.53 Å away and 1 Nb is now 2.08 Å away), and lies 1.3 Å off the site.", "At a charge of 0 the defect can capture an electron from the conduction-band bottom, which frees 3.56 eV. The atoms then move, by 4.6 amu^½ Å in mass-weighted distance, and give 1.23 eV to phonons, so the emission peaks at 2.33 eV. Of that relaxation, 0.38 eV is the correction for the cell's size, mostly for the ions' polarisation beyond it. The motion and its forces are only those within the cell. By the forces that set off that motion, the phonons' mean energy is 58 meV, and so the Huang–Rhys factor is 21. That makes the band 0.63 eV wide at half its height in the cold, and 0.70 eV at 300 K. The two states' parabolas cross 1.1 eV up, which is the classical barrier to capture without light. Any error in HSE06's gap passes into these energies. This capture is at the level (0/−1), 1.90 eV above the valence-band top and 3.56 eV below the conduction-band bottom. That isn't among the levels above, since the state at a charge of 0 didn't come out stable. In that state, with one unpaired electron and 63% of the atoms' spin on one N, it has 1 Nb at 1.95 Å and 2 Y at 2.39 Å, where O had 1 Nb at 1.87 Å and 2 Y at 2.34 to 2.37 Å. Stiff modes rule the phonons' mean energy, so the Huang–Rhys factor is a lower bound. The electron is taken from its band's edge, though by this method it first traps itself in this crystal, by 0.70 eV, which would lower the zero-phonon line by as much. In our tests in GaN, this method's emission peaks were 0.15 to 0.9 eV too low.", "N₂ and O₂ are taken as no richer than at 1000 K and 1 bar, and all else is at 0 K. With the Fermi level near enough to the valence-band top, or less than 0.86 eV below the conduction-band bottom, its energy is below zero, so it would form until it had pushed the Fermi level back.", "The charge +2 came out stable by no more than this method's error, so it may not be stable at all. No charge more positive than +3 was calculated, though it may reach one, so a level may be missing, and the formation energy too high. Only the nearest neighbours are listed, so longer bonds may be left out. In such a compound of Nb, HSE06's gap may be too wide as well as too narrow, and the levels' depths err with it. The edges' error also passes into the formation energies of charged states, and of those with a shallow or localised carrier.", "Another form of this crystal is 3 meV per atom lower, so this one may be unstable to a distortion that this supercell can't hold.", "With two or more holes, this defect may have a lower structure than the search found, since the atoms around it can then bond or move in more ways than were tried. So the values that this is likeliest to change aren't given, and the others are for the structures that were found."]}, "run_times": {"this_property": ["Our DFT code, r²SCAN single point, 7 runs: from 5 s (12 atoms, 75 k-points) to 35 s (60 atoms, 1 k-point, spin-polarised) on 4 vCPUs, summing to 2.2 min.", "Our DFT code, HSE06 single point with band energies (12 atoms, 32 k-points, bands at 3 k-points): 29 s on 16 vCPUs (AMD EPYC).", "Our DFT code, r²SCAN single point with band energies (12 atoms, 128 k-points, bands at 4 k-points): 8 s on 4 vCPUs (AMD EPYC).", "Our DFT code, r²SCAN DFPT Γ-point phonons, permittivity and Born charges with their ground state (12 atoms, 75 k-points, further k-points of its own for the field's response): 14 s on 16 vCPUs (AMD EPYC).", "pydefect, finite-size charge corrections, 17 runs: 2 to 4 s each on 4 vCPUs (AMD EPYC), summing to 46 s.", "Its runs, timed or not, include those on the perfect crystal, and any on an element, but not those behind its hull of competing phases."]}}